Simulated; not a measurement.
{"formula": "GaVO3", "space_group": "Pnma", "property": "electric field gradients and quadrupole couplings", "method": {"name": "r²SCAN+U (U = 1 eV on V)", "program": "dft", "known_error": "In our tests on 74 crystals, none a known magnet or with a U, 83 quadrupole couplings lay typically 10% from the measured ones, but small ones can be far off, and in four salts with nearly degenerate d orbitals Fe's Mössbauer splittings were mostly 1.6 to 3 times too large."}, "notes": ["The gradients are for atoms at rest. Vzz is the tensor's principal value of largest size. A coupling is the size of eQVzz/h, for the isotope's tabulated quadrupole moment Q (Stone, IAEA, INDC(NDS)-0833, 2021). A site's number counts its element's sites in the structure's order.", "The gradients are those of the magnetic state, whose order, uneven filling of the orbitals or slight distortion can give a site a gradient or an asymmetry that the structure's symmetry forbids. Where it makes a site's atoms differ, the largest is given. An NQR line leaves out the hyperfine field of that order, which would split it.", "The remaining notes are on the crystal's structure and ground state.", "In our tests on oxides, the gap in r²SCAN with a U missed measured ones by 0.5 eV on average, and was about as often too wide as too narrow.", "r²SCAN+U can choose the wrong magnetic order, or give one to a crystal that really has none."], "caution": "Some of these results are doubtful; see the notes after them.", "values": {"sites": {"Ga": {"Vzz_1e21_V_per_m2": 6.75, "asymmetry": 0.98, "isotope": "69Ga", "quadrupole_coupling_size_MHz": 27.9, "highest_NQR_line_MHz": 16.0}, "V": {"Vzz_1e21_V_per_m2": 4.62, "asymmetry": 0.67, "isotope": "51V", "quadrupole_coupling_size_MHz": 5.81, "highest_NQR_line_MHz": 1.18}, "O1": {"Vzz_1e21_V_per_m2": 6.2, "asymmetry": 0.34, "isotope": "17O", "quadrupole_coupling_size_MHz": 3.84, "highest_NQR_line_MHz": 1.13}, "O2": {"Vzz_1e21_V_per_m2": 4.59, "asymmetry": 1.0, "isotope": "17O", "quadrupole_coupling_size_MHz": 2.84, "highest_NQR_line_MHz": 0.752}}}, "structure": {"cell": {"a": 5.067, "b": 7.767, "c": 5.053}, "sites": [["Ga", "4c", 0.0117, 0.25, 0.4839], ["V", "4a", 0, 0, 0], ["O", "4c", 0.3758, 0.25, 0.3719], ["O", "8d", 0.1701, 0.5742, 0.3421]], "relaxed_in": "r²SCAN+U (U = 1 eV on V)", "starting_structure": "a calculated one from the Alexandria database"}, "ground_state": {"method": "r²SCAN+U", "program": "dft", "energy_above_hull_meV_per_atom": 109, "magnetic_order": "ferromagnetic"}, "notes_on_the_results": {"notes": ["By Löwdin's projections, Ga's p orbital along the axis of Vzz holds 0.41 electrons, and the two across it 0.45 each on average. These counts move charge from anions to cations, so they compare only between sites with like neighbours, and to about 0.03 electron. In our tests an imbalance of under 0.2 electron followed the gradient poorly.", "Where the asymmetry is near 1, Vzz's sign and axis say little.", "The remaining notes are on the crystal's structure and ground state.", "The crystal lies 109 meV per atom above another structure of this formula, one from our own calculations in space group C2/c.", "The electrons with a U may settle in several states, and this is the lowest that a search found in this cell."]}, "run_times": {"this_property": ["r²SCAN+U single point with electric field gradients (20 atoms, 192 k-points, spin-polarised): 24 s on 16 vCPUs (AMD EPYC).", "r²SCAN+U single point (20 atoms, 192 k-points, spin-polarised): 29 s on 16 vCPUs (AMD EPYC).", "Together these used 14 vCPU-minutes."]}}